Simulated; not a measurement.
{"formula": "Sr2CeBiO6", "space_group": "P2_1/c", "property": "relaxed structure and formation energy", "method": {"name": "r²SCAN", "program": "dft", "known_error": "On oxides and halides in our tests, it missed measured formation enthalpies by 0.07 eV per atom and volumes by 1% on average. Its competing phases and elements may have used any of our builds. Put on one zero, their energies agreed within 0.13 meV per atom in nine of ten, but about one magnetic run in fifty ended in another state."}, "notes": ["A learned potential took the relaxation's first steps, and DFT finished it. No distortion of lower symmetry was looked for, except any that an order of spins or orbitals brings, so the crystal may be unstable against one.", "The values with spin–orbit coupling rest on a further run, with no atom moved. All the others leave it out. In our tests on four compounds of Pb, formation energies lay 0.12 eV per atom below measured enthalpies on average without the coupling, and 0.03 below with it.", "The hull is built from a list of measured and predicted phases of these elements, in the same method. Most of those were relaxed by a learned potential and then loosely by DFT, which in a few left the potential's cell as it was.", "Without spin–orbit coupling, which lowers free atoms of Tl, Pb, Bi and Po, the cohesive energy is too high.", "The states at the Fermi level are averaged over about 0.1 eV.", "A label such as O1 counts that element's sites, in the structure's order.", "The formation energy is relative to fcc Sr (ferromagnetic in r²SCAN, unlike the real metal; the moments lower that metal by about 8 meV per Sr atom), fcc Ce, rhombohedral Bi and O₂ molecules.", "The relaxed crystal is itself among the listed phases, one from the Materials Project.", "r²SCAN leaves the 4f electron of trivalent Ce at the Fermi level, which can make an insulator a metal. A partly filled 4f shell has several states in r²SCAN, and a calculation can end in one that is up to 0.1 eV per atom above the lowest.", "This is the lowest state found from seven collinear starts."], "caution": "Some of these results are doubtful; see the notes after them.", "structure": {"cell": {"a": 5.982, "b": 6.157, "c": 10.423, "beta": 124.86}, "sites": [["Sr", "4e", 0.264, 0.0496, 0.7502], ["Ce", "2a", 0, 0, 0], ["Bi", "2d", 0.5, 0, 0.5], ["O", "4e", 0.1452, 0.0418, 0.2505], ["O", "4e", 0.2573, 0.7031, 0.0562], ["O", "4e", 0.3555, 0.2023, 0.0556]], "relaxed_in": "r²SCAN", "before_relaxation": {"source": "a calculated one from the Materials Project", "space_group": "P2_1/c", "cell": {"a": 6.032, "b": 6.229, "c": 10.543, "beta": 124.81}, "sites": [["Sr", "4e", 0.2638, 0.0507, 0.7501], ["Ce", "2a", 0, 0, 0], ["Bi", "2d", 0.5, 0, 0.5], ["O", "4e", 0.1453, 0.0421, 0.249], ["O", "4e", 0.2546, 0.7024, 0.0566], ["O", "4e", 0.3541, 0.1999, 0.0544]]}}, "values": {"formation_energy_eV_per_atom": -2.677, "energy_above_hull_meV_per_atom": 50, "cohesive_energy_eV_per_atom": 5.37, "band_gap_eV": 0.0, "states_at_fermi_level_per_eV_per_atom": 0.41, "unenhanced_sommerfeld_coefficient_mJ_per_K2_per_mol_of_atoms": 0.97, "density_g_per_cm3": 6.54, "volume_Å3_per_atom": 15.75, "magnetic_order": "none", "formation_energy_with_spin_orbit_eV_per_atom": -2.63, "band_gap_with_spin_orbit_eV": 0.0, "states_at_fermi_level_with_spin_orbit_per_eV_per_atom": 0.42, "dimensions_of_bonding": 3, "is_polar": false, "nearest_neighbours_Å": {"Bi–O": 2.23, "Ce–O": 2.24, "Sr–O": 2.51}, "neighbours": {"Sr": "8 O at 2.51 to 3.07 Å [1 more O at 3.58 Å]", "Ce": "6 O (4 at 2.24 and 2 at 2.25 Å) [CeO₆ octahedron]", "Bi": "6 O (2 at 2.23 and 4 at 2.24 Å) [BiO₆ octahedron]", "O1": "1 Bi at 2.24 Å, 1 Ce at 2.25 Å and 2 Sr at 2.51 and 2.61 Å", "O2": "1 Bi at 2.23 Å, 1 Ce at 2.24 Å and 3 Sr (1 at 2.53, 1 at 2.83 and 1 at 3.07 Å)", "O3": "1 Ce at 2.24 Å, 1 Bi at 2.24 Å and 3 Sr (1 at 2.53, 1 at 2.83 and 1 at 3.05 Å)"}, "shortest_distances_of_other_pairs_Å": {"Sr–Bi": 3.5, "Sr–Ce": 3.5}, "lowest_mixture_of_other_formulas": [{"formula": "Sr4Bi2O9", "space_group": "P2_1/c", "share_of_atoms": 0.375, "formation_energy_eV_per_atom": -2.206, "structure_is_by_analogy": true}, {"formula": "CeO2", "space_group": "Fm-3m", "share_of_atoms": 0.225, "formation_energy_eV_per_atom": -3.718, "structure_is_from": "the Materials Project"}, {"formula": "Sr2Bi2O5", "space_group": "Pnma", "share_of_atoms": 0.225, "formation_energy_eV_per_atom": -2.13, "structure_is_from": "the Materials Project"}, {"formula": "Sr2CeO4", "space_group": "Pbam", "share_of_atoms": 0.175, "formation_energy_eV_per_atom": -3.335, "structure_is_from": "the Materials Project"}], "energy_above_that_mixture_meV_per_atom": 50}, "notes_on_the_results": {"notes": ["Through its 8 O, Sr shares faces with 1 Ce and 1 Bi, edges with 4 Sr, 2 Ce and 2 Bi, and corners with 6 Sr, 1 Ce and 1 Bi. Through its 6 O, Ce shares faces with 2 Sr, edges with 4 Sr, and corners with 2 Sr and 6 Bi. Through its 6 O, Bi shares faces with 2 Sr, edges with 4 Sr, and corners with 2 Sr and 6 Ce.", "Learned potentials relaxed some other structures of this formula and put them higher, and DFT didn't calculate them, so one may still be lower. The nearest are in space groups Pn-3 and Fm-3m, and are estimated to lie about 45 and 145 meV per atom higher.", "By the formula's charges, its Bi has a partly filled s shell, so in the real crystal those ions may split into two valences and open a gap. In our tests BaBiO₃, SrBiO₃ and BiO₂ were metals with one Bi site, but had gaps in lower forms with two."]}, "run_times": {"relaxation_and_ground_state": ["The learned potential PET-MAD, first guess at the structure, which DFT may not use (20 atoms): 15 s on 4 vCPUs (AMD EPYC).", "r²SCAN single point (20 atoms, 36 k-points, spin-polarised): 83 s on 4 vCPUs (Intel Xeon).", "r²SCAN single point, 12 runs: from 4 s (20 atoms, 96 k-points, light settings) to 2.4 min (20 atoms, 294 k-points, spin-polarised) on 16 vCPUs, summing to 8.3 min.", "r²SCAN relaxation (20 atoms, 120 k-points, 6 steps): 35 s on 16 vCPUs (Intel Xeon).", "r²SCAN single point with band energies (20 atoms, 150 k-points, bands at 209 k-points): 24 s on 16 vCPUs (Intel Xeon).", "r²SCAN single point with density of states (20 atoms, 75 k-points, 600-point k-mesh for the density of states): 8 s on 16 vCPUs (AMD EPYC).", "r²SCAN+SOC single point with density of states (20 atoms, 75 k-points, 600-point k-mesh for the density of states): 50 s on 16 vCPUs (AMD EPYC).", "Together these used 2.9 vCPU-hours."]}}